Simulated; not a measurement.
{"formula": "Ta6Mo5Mn", "space_group": "Immm", "property": "plasma frequency and Fermi velocity", "method": {"name": "r²SCAN", "program": "The DFT code and BoltzTraP2 26.3.1", "known_error": "In our tests on 28 metals, its plasma frequencies missed the measured ones by 13% in the median and were mostly too high, most of all in the magnets Fe and FeSn, at 1.7 and 2.6 times the measured."}, "notes": ["BoltzTraP2 interpolated the bands from 3033 irreducible k-points. The sums over the Fermi surface are at 300 K, without spin–orbit coupling, averaged over magnetic domains. The plasma frequency is Drude's, unscreened. All electrons are taken to have one mean free path λ, which isn't calculated. Correlations that make electrons heavier are left out.", "These are the figures of the magnetic order that is given, and can change much with that order.", "The remaining notes are on the crystal's structure and ground state.", "r²SCAN can give a metal moments that are too large, or that the real one lacks, and can choose the wrong order."], "values": {"plasma_frequency_eV": 4.38, "rms_fermi_velocity_1e5_m_per_s": 4.33, "resistivity_times_mean_free_path_1e-16_ohm_m2": 12.2, "lowest_plasma_frequency_eV": 3.76, "highest_plasma_frequency_eV": 5.28, "resistivity_times_mean_free_path_along_best_axis_1e-16_ohm_m2": 8.31, "resistivity_times_mean_free_path_along_worst_axis_1e-16_ohm_m2": 16.6}, "structure": {"cell": {"a": 4.527, "b": 6.416, "c": 13.613}, "sites": [["Ta", "4g", 0, 0.2459, 0], ["Ta", "8l", 0, 0.252, 0.3323], ["Mo", "2b", 0, 0.5, 0.5], ["Mo", "4i", 0, 0, 0.1673], ["Mo", "4j", 0.5, 0, 0.3375], ["Mn", "2c", 0.5, 0.5, 0]], "relaxed_in": "r²SCAN", "starting_structure": "a calculated one from the Alexandria database"}, "ground_state": {"method": "r²SCAN", "program": "dft", "energy_above_hull_meV_per_atom": 25, "magnetic_order": "antiferromagnetic"}, "notes_on_the_results": {"notes": ["The plasma frequency is 5.28 eV along b, 3.93 along c and 3.76 along a, with a root mean square of 4.38. On their own k-mesh, these sums have 0.65 states per eV and atom at the Fermi level.", "The resistivity times λ is 8.31 × 10⁻¹⁶ Ω m² along b, 15.2 along c and 16.6 along a, with a harmonic mean of 12.2."]}, "run_times": {"this_property": ["r²SCAN single point with band energies, 27 runs (24 atoms, 240 k-points, spin-polarised): from 45 s (bands at 58 k-points) to 2.7 min (bands at 286 k-points) on 16 vCPUs (AMD EPYC), summing to 61 min.", "BoltzTraP2, band interpolation and Boltzmann transport, 5 runs (24 atoms): from 4 s (36 bands, 58 irreducible k-points) to 60 s (42 bands, 3,033 irreducible k-points) on 4 vCPUs (AMD EPYC), summing to 95 s.", "Together these used 16 vCPU-hours."]}}